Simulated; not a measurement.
{"formula": "BiTaO4", "space_group": "I4_1/a", "property": "Bader charges", "method": {"name": "r²SCAN, with Bader's analysis of the density", "program": "our DFT code", "known_error": "In our tests on over 100 crystals, our DFT code's and VASP's mean charges of an element differed by 0.01 e in the median, and by about 0.3 e at most, in perchlorates, where our DFT code's match a calculation with all the electrons."}, "notes": ["A Bader charge is not an oxidation state: in a salt it's usually smaller, and in an alloy it also counts how the atoms share the space.", "Our own script averages the atoms' charges, and gives any maximum of the density on a bond between two like atoms of a non-metal or metalloid to those atoms.", "The values leave out spin–orbit coupling.", "The remaining notes are on the crystal's structure and ground state.", "With spin–orbit coupling a gap in r²SCAN is usually too narrow, so it needn't be nearer the real one than the gap without."], "caution": "The crystal's structure or ground state is in some doubt; see the notes after the results.", "structure": {"origin_choice": 2, "cell": {"a": 5.324, "c": 11.322}, "sites": [["Bi", "4a", 0, 0.25, 0.125], ["Ta", "4b", 0, 0.25, 0.625], ["O", "16f", 0.1718, 0.0073, 0.7137]], "relaxed_in": "r²SCAN", "starting_structure": "a calculated one from the Alexandria database"}, "values": {"mean_charges_e": {"Bi": 2.12, "Ta": 2.89, "O": -1.25}, "mean_basin_volumes_Å3": {"Bi": 16.1, "Ta": 10.2, "O": 13.5}}, "ground_state": {"method": "r²SCAN", "program": "our DFT code", "energy_above_hull_meV_per_atom": 66, "magnetic_order": "none"}, "notes_on_the_results": {"notes": ["The remaining notes are on the crystal's structure and ground state.", "The crystal lies 66 meV per atom above another structure of this formula, a measured one (COD 1532721) in space group Pnna.", "Without spin–orbit coupling, a wide gap in r²SCAN of an oxide of Bi is typically within about 10% of the measured edge of absorption."]}, "run_times": {"this_property": ["Our DFT code, r²SCAN single point with Bader charges (12 atoms, 245 k-points): 15 s on 4 vCPUs (AMD EPYC)."]}}